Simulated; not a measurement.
{"formula": "PtCu4Au2", "space_group": "I4/mmm", "property": "Bader charges", "method": {"name": "r²SCAN, with Bader's analysis of the density", "program": "our DFT code", "known_error": "In our tests on over 100 crystals, our DFT code's and VASP's mean charges of an element differed by 0.01 e in the median, and by about 0.3 e at most, in perchlorates, where our DFT code's match a calculation with all the electrons."}, "notes": ["A Bader charge is not an oxidation state: in a salt it's usually smaller, and in an alloy it also counts how the atoms share the space.", "Our own script averages the atoms' charges, and gives any maximum of the density on a bond between two like atoms of a non-metal or metalloid to those atoms.", "Electrons between the atoms, as in an electride, count as an atom's unless the density has a maximum there.", "The values leave out spin–orbit coupling."], "values": {"mean_charges_e": {"Pt": -0.55, "Cu": 0.33, "Au": -0.39}, "mean_basin_volumes_Å3": {"Pt": 17.6, "Cu": 12.3, "Au": 19.7}}, "structure": {"cell": {"a": 5.465, "c": 7.118}, "sites": [["Pt", "2a", 0, 0, 0], ["Cu", "8f", 0.25, 0.25, 0.25], ["Au", "4c", 0, 0.5, 0]], "relaxed_in": "r²SCAN", "starting_structure": "a calculated one from the Alexandria database"}, "ground_state": {"method": "r²SCAN", "program": "our DFT code", "energy_above_hull_meV_per_atom": 91, "magnetic_order": "none"}, "run_times": {"this_property": ["Our DFT code, r²SCAN single point with Bader charges (7 atoms, 10×10×10 k-mesh): 52 s on 4 vCPUs (Intel Xeon)."]}}